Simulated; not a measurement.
{"formula": "Zn2P2S7", "space_group": "C2", "property": "phonon spectrum", "method": {"name": "harmonic phonons by finite displacements in r²SCAN", "program": "The DFT code for the forces and phonopy 4.13 for the dynamical matrices, with our own scripts for the force constants, their interpolation and the sums", "known_error": "In our tests of r²SCAN on insulators without moments, the highest optical frequency at Γ, without any longitudinal shift, was typically 1.3% from the measured one (91 crystals) and the entropy at 298 K 1.2% (62), with nine in ten within about 6 and 4%, but one soft polar mode was 30% too low. Those tests had phonopy's usual interpolation, and not this one, which hasn't been tested against measurement. It's least sure for the softest sound waves, which it can make too stiff or too soft, and so for the displacements, above all in layers, chains or molecules."}, "notes": ["The force constants are from frozen waves at 6 distinct wavevectors, on a superlattice that is at least 11 Å across. One further wave was calculated apart, and the interpolation doesn't use it.", "The LO–TO splitting is from Born charges and ε∞ found by perturbation theory with r²SCAN.", "The optical frequencies at Γ are without the shift of the longitudinal modes.", "The sums over the modes are given whether or not the crystal survives to each temperature, and leave out anharmonicity and thermal expansion.", "An instability between the calculated wavevectors could be missed, as could a weak one to a uniform strain.", "The Debye temperature is that of a Debye spectrum with the same mean frequency, and can lie far from the usual one, which rests on the sound waves.", "Wavevectors q are in the reciprocal axes of the conventional cell.", "The remaining notes are on the crystal's structure and ground state.", "The gap in r²SCAN is typically 20 to 30% too narrow, by our tests."], "values": {"has_imaginary_modes": false, "highest_frequency_cm-1": 630, "optical_frequencies_at_gamma_cm-1": [61, 85, 92, 96, 102, 111, 145, 148, 166, 168, 180, 188, 219, 225, 246, 264, 286, 287, 316, 323, 328, 331, 386, 409, 426, 482, 542, 569, 593, 602], "highest_longitudinal_frequency_at_gamma_cm-1": 628, "frequencies_at_zone_boundary_cm-1": {"q = (0, 0, 1/2)": [35, 39, 50, 59, 86, 94, 101, 102, 115, 134, 149, 163, 174, 175, 184, 214, 239, 240, 265, 281, 292, 322, 322, 334, 335, 392, 410, 462, 478, 539, 581, 594, 603], "q = (1, 0, 1/2)": [52, 63, 87, 89, 90, 92, 101, 116, 120, 133, 154, 157, 165, 176, 186, 222, 233, 240, 264, 284, 301, 316, 318, 330, 331, 385, 408, 424, 485, 547, 578, 620, 630], "q = (1/2, 1/2, 0)": [53, 59, 77, 82, 87, 90, 101, 113, 120, 145, 149, 157, 163, 172, 186, 215, 228, 243, 275, 291, 298, 311, 317, 329, 330, 382, 409, 428, 480, 550, 586, 608, 615], "q = (1/2, 1/2, 1/2)": [65, 66, 78, 82, 86, 88, 94, 118, 122, 132, 155, 156, 161, 175, 184, 208, 235, 245, 275, 285, 301, 312, 317, 327, 334, 384, 409, 430, 478, 552, 590, 601, 620], "q = (1, 0, 0)": [69, 81, 83, 88, 91, 96, 96, 108, 118, 141, 150, 160, 168, 169, 183, 218, 235, 237, 265, 291, 293, 314, 314, 329, 338, 385, 410, 436, 475, 544, 588, 621, 623]}, "dispersion_cm-1": {"(ζ, 0, 0)": {"ζ = 0": [0, 0, 0, 61, 86, 92, 96, 102, 111, 148, 155, 166, 168, 183, 191, 221, 225, 249, 264, 286, 288, 321, 323, 330, 331, 389, 409, 436, 482, 543, 569, 602, 620], "ζ = 1/2*": [49, 51, 69, 81, 85, 89, 99, 101, 114, 146, 149, 165, 168, 177, 186, 220, 231, 243, 266, 286, 291, 317, 320, 328, 335, 387, 410, 435, 478, 543, 579, 612, 621], "ζ = 1": [69, 81, 83, 88, 91, 96, 96, 108, 118, 141, 150, 160, 168, 169, 183, 218, 235, 237, 265, 291, 293, 314, 314, 329, 338, 385, 410, 436, 475, 544, 588, 621, 623]}, "(0, ζ, 0)": {"ζ = 0": [0, 0, 0, 62, 85, 94, 96, 105, 111, 145, 149, 168, 171, 180, 188, 219, 225, 246, 264, 287, 287, 316, 324, 328, 341, 386, 410, 426, 484, 542, 593, 595, 602], "ζ = 1/2*": [59, 71, 72, 80, 88, 91, 95, 113, 114, 144, 149, 152, 167, 174, 188, 216, 227, 245, 274, 291, 297, 311, 318, 326, 332, 382, 409, 428, 480, 550, 591, 609, 611], "ζ = 1": [69, 81, 83, 88, 91, 96, 96, 108, 118, 141, 150, 160, 168, 169, 183, 218, 235, 237, 265, 291, 293, 314, 314, 329, 338, 385, 410, 436, 475, 544, 588, 621, 623]}, "(0, 0, ζ)": {"ζ = 0": [0, 0, 0, 61, 88, 92, 98, 102, 113, 147, 148, 166, 168, 180, 190, 223, 225, 250, 264, 286, 289, 320, 323, 331, 334, 393, 409, 459, 482, 542, 569, 596, 602], "ζ = 1/4*": [21, 26, 53, 59, 78, 92, 96, 103, 114, 141, 151, 165, 169, 182, 186, 216, 232, 246, 265, 283, 291, 321, 323, 332, 335, 393, 409, 461, 480, 540, 575, 595, 603], "ζ = 1/2": [35, 39, 50, 59, 86, 94, 101, 102, 115, 134, 149, 163, 174, 175, 184, 214, 239, 240, 265, 281, 292, 322, 322, 334, 335, 392, 410, 462, 478, 539, 581, 594, 603]}}, "density_of_states": {"bin_width_cm-1": 40, "percent_of_modes": [1, 9, 17, 9, 10, 6, 6, 11, 7, 3, 6, 2, 1, 3, 3, 6]}, "mean_frequency_cm-1": 262, "mean_frequency_by_element_cm-1": {"Zn": 139, "P": 401, "S": 257}, "debye_temperature_of_the_mean_frequency_K": 502, "widest_gap_cm-1": 54, "branch_groups": [{"branches": 9, "range_cm-1": [0, 123], "kinetic_energy_percent": {"S": 51, "Zn": 41}}, {"branches": 6, "range_cm-1": [132, 191], "kinetic_energy_percent": {"S": 68, "Zn": 19, "P": 13}}, {"branches": 3, "range_cm-1": [208, 251], "kinetic_energy_percent": {"S": 76, "Zn": 12, "P": 12}}, {"branches": 3, "range_cm-1": [263, 301], "kinetic_energy_percent": {"S": 79, "Zn": 11, "P": 11}}, {"branches": 4, "range_cm-1": [310, 341], "kinetic_energy_percent": {"S": 86, "Zn": 11}}, {"branches": 1, "range_cm-1": [382, 393], "kinetic_energy_percent": {"S": 71, "P": 27}}, {"branches": 1, "range_cm-1": [408, 410], "kinetic_energy_percent": {"S": 94}}, {"branches": 1, "range_cm-1": [424, 463], "kinetic_energy_percent": {"S": 67, "P": 33}}, {"branches": 1, "range_cm-1": [475, 485], "kinetic_energy_percent": {"P": 62, "S": 38}}, {"branches": 1, "range_cm-1": [539, 554], "kinetic_energy_percent": {"P": 57, "S": 43}}, {"branches": 3, "range_cm-1": [569, 630], "kinetic_energy_percent": {"P": 62, "S": 37}}], "zero_point_energy_meV_per_atom": 48.7, "vibrational_free_energy_meV_per_atom": {"50 K": 48, "100 K": 45, "200 K": 31, "298 K": 8, "600 K": -104, "1000 K": -309}, "vibrational_entropy_J_per_K_mol_atoms": {"50 K": 2.8, "100 K": 8.5, "200 K": 18.9, "298 K": 26.8, "600 K": 42.7, "1000 K": 55.1}, "isochoric_heat_capacity_J_per_K_mol_atoms": {"50 K": 5.4, "100 K": 11.5, "200 K": 18.3, "298 K": 21.2, "600 K": 23.9, "1000 K": 24.5}, "isochoric_specific_heat_at_298_K_J_per_g_K": 0.56, "mean_on_site_force_constant_N_per_m": {"Zn": 101, "P": 362, "S": 164}, "rms_displacement_along_one_axis_at_298_K_Å": {"Zn": 0.118, "P": 0.094, "S": 0.112}, "rms_displacement_along_one_axis_at_0_K_Å": {"Zn": 0.05, "P": 0.047, "S": 0.055}, "rms_displacement_by_axis_at_298_K_Å": {"Zn": {"a": 0.118, "b": 0.116, "c": 0.118}, "P": {"a": 0.094, "b": 0.098, "c": 0.092}, "S": {"a": 0.113, "b": 0.111, "c": 0.109}}}, "structure": {"cell": {"a": 10.647, "b": 5.617, "c": 8.294, "beta": 105.78}, "sites": [["Zn", "4c", 0.2048, 0, 0.6484], ["P", "4c", 0.0771, 0.9723, 0.2096], ["S", "2a", 0, 0.204, 0], ["S", "4c", 0.0525, 0.7617, 0.7252], ["S", "4c", 0.1356, 0.2301, 0.3968], ["S", "4c", 0.2201, 0.789, 0.1506]], "relaxed_in": "r²SCAN", "starting_structure": "a calculated one from the Open Quantum Materials Database"}, "ground_state": {"method": "r²SCAN", "program": "dft", "energy_above_hull_meV_per_atom": 9, "magnetic_order": "none"}, "notes_on_the_results": {"notes": ["For the interpolation, each force constant, apart from the dipoles' part, which is summed by Ewald's method, is shared among its pair's periodic images, with weights that fall as the seventh power of their distance, and the shares are then adjusted to meet Born and Huang's conditions of rotational invariance and zero stress. That leaves the modes at the superlattice's own wavevectors as they were calculated.", "Calculated apart, the lowest mode is 17 cm⁻¹ at q = (1/4, 0, −1/8), where the interpolation gives 18.", "The zone's boundary is listed only where a wave doubles the cell. The softest mode there has 50% of its kinetic energy on S, 40% on Zn and 11% on P, and moves the atoms mostly along a.", "The dispersion's lines are in the reciprocal axes of the conventional cell, and run from Γ up to the wave that doubles the primitive cell. A point with * is interpolated, which is least sure for the lowest branches, and can make a real mode imaginary, or an imaginary one real. At ζ = 0 the longitudinal modes have their shift for that direction."]}, "run_times": {"this_property": ["r²SCAN single point, 2 runs (11 atoms, 120 k-points): 20 to 22 s each on 4 vCPUs (AMD EPYC).", "r²SCAN single point, 168 runs: from 6 s (11 atoms, 120 k-points) to 68 s (88 atoms, 15 k-points) on 16 vCPUs, summing to 47 min.", "r²SCAN DFPT permittivity and Born charges with their ground state (11 atoms, 72 k-points, further k-points of its own for the field's response): 11 s on 16 vCPUs (AMD EPYC).", "phonopy, phonon spectrum and thermal properties from given force constants (11 atoms): 4 s on 4 vCPUs (AMD EPYC).", "phonopy, phonon spectrum and thermal properties from given force constants (11 atoms): 28 s on 1 vCPU (Intel Xeon).", "phonopy, phonon density of states from given force constants (11 atoms): 11 s on 1 vCPU (Intel Xeon).", "phonopy, phonon dispersion from given force constants (11 atoms): 1 s on 1 vCPU (Intel Xeon).", "Together these used 13 vCPU-hours."]}}